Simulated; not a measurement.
{"formula": "VCo3", "space_group": "P6_3/mmc", "property": "relaxed structure and ground state", "method": {"name": "LAK", "program": "VASP 6.6.1", "in_general": "The crystal is relaxed with density functional theory in VASP, a plane-wave PAW code, using LAK, a meta-GGA functional, with spin. DFT starts from a learned potential's guess (PET-MAD or PET-OMat) where that lies near the starting structure, and from the starting structure too where the guess goes far. A few collinear magnetic orders are tried wherever a moment survives, and the relaxation keeps the starting symmetry unless such an order lowers it. All this is at 0 K, for perfectly ordered crystals, without zero-point energy, spin–orbit coupling, a Hubbard U or long-range dispersion forces. VASP gives the energies, forces and stresses, and our own optimiser moves the atoms and the cell, with the stress corrected for the finite cutoff."}, "caution": "Some of these results are doubtful; see the notes after them.", "values": {"volume_Å3_per_atom": 12.26, "density_g_per_cm3": 7.71, "formation_energy_eV_per_atom": 0.136, "band_gap_eV": 0.0, "magnetic_order": "antiferromagnetic", "net_spin_moment_μB_per_formula_unit": 0.0, "largest_atomic_spin_moment_μB": 1.88}, "structure": {"cell": {"a": 5.128, "c": 12.925}, "sites": [["V", "2b", 0, 0, 0.25], ["V", "4f", "1/3", "2/3", 0.0915], ["Co", "6h", 0.5032, 0.0064, 0.25], ["Co", "12k", 0.1664, 0.3328, 0.58]], "relaxed_in": "LAK", "starting_structure": "a calculated one from the Materials Project", "before_relaxation": {"space_group": "P6_3/mmc", "cell": {"a": 4.924, "c": 12.012}, "sites": [["V", "2b", 0, 0, 0.25], ["V", "4f", "1/3", "2/3", 0.089], ["Co", "6h", 0.5047, 0.0094, 0.25], ["Co", "12k", 0.1662, 0.3324, 0.5825]]}}, "notes_on_the_results": {"notes": ["Relaxed VCo₃: space group P6_3/mmc, 24 atoms in the primitive cell, 12.26 Å³ per atom, 7.71 g/cm³", "Neighbours: V1 has 12 Co (6 at 2.56 and 6 at 2.65 Å) [anticuboctahedron]. V2 has 12 Co (3 at 2.54, 6 at 2.57 and 3 at 2.67 Å) [cuboctahedron]. Co1 has 8 Co (2 at 2.52, 2 at 2.61 and 4 at 2.64 Å) and 4 V (2 at 2.54 and 2 at 2.56 Å) [anticuboctahedron]. Co2 has 8 Co at 2.54 to 2.64 Å and 4 V (2 at 2.57, 1 at 2.65 and 1 at 2.67 Å) [cuboctahedron]. The shortest V–V distance is 3.60 Å.", "Formation energy: 0.136 eV per atom, from bcc V (space group Im-3m, antiferromagnetic in LAK, unlike the real metal) and ferromagnetic fcc Co (space group Fm-3m; LAK puts this form 66 meV per atom lower than hcp Co).", "Magnetism: undecided, since the lowest states are too close to rank with confidence. One has a net moment of 2.5 μB per formula unit, and the results here are for another, which is antiferromagnetic, with no net moment. Spins are parallel out to 2.52 Å, and opposed in half of the Co1–V2 pairs at 2.54 Å and in all of the Co1–V1 pairs at 2.56 Å. The moments within atomic spheres, whose radii are about 0.4 of each atom's shortest bond and so grow with it, are V1 ±1.50; V2 ±1.72 and ±1.20; Co1 ±1.85; Co2 ±1.88 and ±1.72 μB.", "This is the lowest state found from 33 collinear starts (seven more did not converge). On the structure relaxed from parallel spins, rougher runs with fewer k-points give the states these energies in meV per V or Co atom, by the share of pairs that are opposed: Co opposed to V (none of Co1–Co1 at 2.45 Å, all of Co1–V2 at 2.54 Å, all of Co1–V1 at 2.57 Å, none of V2–V2 at 4.01 Å and none of V1–V1 at 6.37 Å) (1.8 μB on V), 0; this order (none of Co1–Co1 at 2.45 Å, half of Co1–V2 at 2.54 Å, all of Co1–V1 at 2.57 Å, all of V2–V2 at 4.01 Å and all of V1–V1 at 6.37 Å), +8.0; none of Co1–Co1 at 2.45 Å, half of Co1–V2 at 2.54 Å, all of Co1–V1 at 2.57 Å, none of V2–V2 at 4.01 Å and all of V1–V1 at 6.37 Å, +8.8. With each relaxed and with the full k-points, this state lies 1.2 meV per V or Co atom below the state that parallel spins led to. The order that is lowest in the list ends 1.2 meV per V or Co atom above this one. Some spins of a parallel start turned over by themselves, so there is no relaxed parallel state to compare with. The list leaves out further states, from +14.1 up.", "This order shifts atoms by up to 0.05 Å, which is averaged out in the structure above.", "Band gap (LAK): none, so it is a metal. The density of states at the Fermi level, averaged over about 0.1 eV, is 0.68 per eV per atom."]}, "run_times": {"this_calculation": ["VASP, LAK single point, 2 runs (24 atoms, light settings): 36 min (32 k-points, spin-polarised) and 48 min (108 k-points) on 4 vCPUs (AMD EPYC).", "VASP, LAK single point, 38 runs (spin-polarised): from 17 min (24 atoms, 108 k-points, light settings) to 5.8 h (48 atoms, 72 k-points, light settings) on 16 vCPUs, summing to 59 h.", "The learned potential PET-OMat, finite-difference Hessian to precondition DFT's relaxation, 7 runs (24 atoms): 8 to 12 s each on 4 vCPUs, summing to 69 s.", "VASP, LAK relaxation (24 atoms, 108 k-points, spin-polarised, 8 steps): 3.9 h on 16 vCPUs (AMD EPYC).", "VASP, LAK relaxation, 5 runs (24 atoms, spin-polarised): from 3.4 h (256 k-points, 5 steps) to 8.4 h (108 k-points, 9 steps) on 32 vCPUs, summing to 26 h.", "VASP, LAK single point, with its SCF unconverged, 7 runs (24 atoms, 108 k-points, spin-polarised, light settings): 3.1 to 5.0 h each on 16 vCPUs, summing to 26 h.", "VASP, check of an input that wasn't run, unfinished, 4 runs: 2 s each on 16 vCPUs, summing to 8 s.", "VASP, check of an input that wasn't run, unfinished: 1 s on 32 vCPUs (Intel Xeon).", "VASP, LAK single point, unfinished, 4 runs (24 atoms, 108 k-points, spin-polarised, light settings): 6.0 h each on 16 vCPUs, summing to 24 h.", "VASP, LAK relaxation, with its SCF unconverged (24 atoms, 108 k-points, spin-polarised): 2.7 h on 32 vCPUs (Intel Xeon).", "VASP, LAK relaxation, unfinished (24 atoms, 108 k-points, spin-polarised): 6.0 h on 16 vCPUs (AMD EPYC).", "VASP, LAK single point with band energies (24 atoms, 192 k-points, bands at 57 k-points, spin-polarised): 2.2 h on 32 vCPUs (AMD EPYC).", "Together these used 2919 vCPU-hours."]}}